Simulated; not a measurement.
{"formula": "AgBePO4", "space_group": "I-4", "property": "refractive index and optical absorption", "method": {"name": "r²SCAN by independent particles, moved to HSE06's gap, without excitons, local fields, phonons or spin–orbit coupling", "program": "dft", "known_error": "In our tests on 54 crystals with direct gaps over 1.2 eV, it missed the refractive index measured below the gap by 3% on average, while Abbe numbers were about a quarter too high, and absorption near the edge was often only half the measured."}, "notes": ["The remaining notes are on the crystal's structure and ground state.", "r²SCAN puts Cu's and Ag's filled d levels too high, so such a compound's gap is typically 0.8 to 1.5 eV too narrow, and can close."], "caution": "Some of these results are doubtful; see the notes after them.", "structure": {"cell": {"a": 4.817, "c": 7.154}, "sites": [["Ag", "2a", 0, 0, 0], ["Be", "2b", 0, 0, 0.5], ["P", "2c", 0, 0.5, 0.25], ["O", "8g", 0.1077, 0.2593, 0.3715]], "relaxed_in": "r²SCAN", "starting_structure": "a calculated one from the Alexandria database"}, "values": {"refractive_index_at_long_wavelengths": 1.67, "electronic_permittivity": 2.79, "refractive_index_at_589_nm": 1.69, "refractive_index_at_589_nm_by_polarisation": {"across c": 1.69, "along c": 1.68}, "birefringence_at_long_wavelengths": 0.003, "birefringence_at_589_nm": 0.003, "abbe_number": 68, "onset_of_direct_absorption_at_1_per_μm_eV": 5.43, "onset_above_band_gap_eV": 0.87, "onset_of_direct_absorption_at_10_per_μm_eV": 7.79, "direct_absorption_at_589_nm_per_μm": 0, "efficiency_of_an_ideal_solar_cell_0.5_μm_thick_by_direct_absorption_percent": 0.0}, "ground_state": {"method": "r²SCAN", "program": "dft", "energy_above_hull_meV_per_atom": 32, "magnetic_order": "none"}, "notes_on_the_results": {"notes": ["Every transition is moved up by 1.47 eV, which makes the least direct gap 5.12 eV, as in HSE06. The band gap in HSE06 is 4.55 eV, and without phonons nothing is absorbed between the two.", "The transition across r²SCAN's least direct gap, at Γ, is weak: its Kane energy 2|p|²/m is 0.09 eV, as a mean over polarisations (0.00 across c and 0.26 along c). The first transition at that point whose mean Kane energy is 1 eV or more lies 2.54 eV higher.", "Direct absorption that is under 1 per μm, but can still matter in a thick piece, begins at the least direct gap of 5.12 eV.", "Some polarisation reaches 1 per μm at 5.25 eV, and at 5.44 eV all of them do, a spread of 0.19 eV. By axis, it is first reached at 5.44 eV across c and 5.25 eV along c.", "Up to 12 eV, the mean ε₂, smoothed by 0.1 eV, has a peak of 3.8 at 11.2 eV.", "Spin–orbit coupling, which is left out, narrows the band gap by 0.06 eV, and may move the onsets by as much.", "The onsets share the error of HSE06's gap. In our tests on crystals other than halides to which it gave 4 to 6 eV, HSE06 missed 14 measured band gaps by 0.4 eV on average, nearly always too narrow, and 28 edges of absorption by as much, either way.", "The remaining notes are on the crystal's structure and ground state.", "The crystal lies 32 meV per atom above another structure of this formula, in space group P2_1/c."]}, "run_times": {"this_property": ["HSE06 single point with band energies (7 atoms, 4×4×4 k-mesh, bands at 1 k-point): 6 s on 16 vCPUs (Intel Xeon).", "r²SCAN single point with independent-particle optics (7 atoms, 6×6×6 k-mesh, 45 bands, k·p interpolation between the k-points): 25 s on 4 vCPUs (Intel Xeon).", "r²SCAN single point with independent-particle optics (7 atoms, 6×6×6 k-mesh, 1 k-point for the optics, 13 empty bands): 10 s on 4 vCPUs (Intel Xeon).", "Together these used 3.9 vCPU-minutes."]}}